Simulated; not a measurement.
{"formula": "C14H20N2S2", "space_group": "P2_1/c", "property": "orbital make-up of the electronic states", "method": {"name": "r²SCAN+rVV10, with Löwdin's projections of the states", "program": "our DFT code", "known_error": "In our tests on 61 crystals, our DFT code and VASP agreed within 0.05 eV on a centre and 1 point on a share nine times in ten, but another choice of orbitals often changes a share by 10 to 60% of itself, and typically moves a centre by 0.1 eV, or by 0.3 for an early metal's d and 0.7 for a metal's p."}, "notes": ["Our DFT code projects the states on free atoms' orbitals, made orthogonal by Löwdin's method, and our own script averages over energy, so counts and shares are approximate.", "A shell's centre is the mean energy of the middle 80% of its filled states, over all its element's atoms, and its marks are the means around their 10% and 90% points. Its count includes its share of the bonds, so a formally empty shell has one too.", "What a shell has below the lowest energy that is counted, as in the 2s bands of N, O and F, is left out, so its count can be short.", "Energies are from the valence-band top, and states are counted down to −12 eV. A shell may have gaps between its marks, so its centre is a mean and needn't be a level. Weight in a distant band can pull a mark far out, and the centre too.", "The shares of the highest filled and the lowest empty state are means over any states that are degenerate with them. Those within 0.3 eV can differ, since a flatter band nearby can outweigh that state.", "The rest of the states lies in shells that aren't named, such as most elements' outer s, or in no orbital, as between the atoms.", "The remaining notes are on the crystal's structure and ground state.", "In a crystal of molecules, the gap in r²SCAN+rVV10 was typically 35 to 45% narrower than by G₀W₀ in our tests."], "caution": "The crystal's structure or ground state is in some doubt; see the notes after the results.", "values": {"filled_shells": {"C 2p": {"electrons_per_atom": 2.9, "centre_eV": -4.67, "lower_mark_eV": -8.9, "upper_mark_eV": -1.8}, "H 1s": {"electrons_per_atom": 0.7, "centre_eV": -4.94, "lower_mark_eV": -9.9, "upper_mark_eV": -2.3}, "N 2p": {"electrons_per_atom": 3.5, "centre_eV": -3.72, "lower_mark_eV": -9.0, "upper_mark_eV": -1.4}, "S 3p": {"electrons_per_atom": 3.8, "centre_eV": -3.67, "lower_mark_eV": -7.6, "upper_mark_eV": -1.4}}, "shares_within_0.3_eV_of_the_valence_band_top_percent": {"C 2p": 77, "S 3p": 14, "N 2p": 5, "H 1s": 2, "the rest": 1}, "shares_within_0.3_eV_of_the_conduction_band_bottom_percent": {"C 2p": 46, "N 2p": 26, "S 3p": 24, "H 1s": 1, "the rest": 4}, "shares_of_the_highest_filled_state_percent": {"C 2p": 77, "S 3p": 15, "N 2p": 5, "H 1s": 1, "the rest": 1}, "shares_of_the_lowest_empty_state_percent": {"C 2p": 47, "N 2p": 25, "S 3p": 23, "H 1s": 1, "the rest": 5}}, "structure": {"cell": {"a": 7.577, "b": 9.734, "c": 10.171, "beta": 114.24}, "sites": [["C", "4e", 0.0077, 0.0521, 0.0523], ["C", "4e", 0.0292, 0.7509, 0.3189], ["C", "4e", 0.1237, 0.1667, 0.2586], ["C", "4e", 0.2655, 0.0743, 0.5125], ["C", "4e", 0.2662, 0.1892, 0.4104], ["C", "4e", 0.3843, 0.5037, 0.2714], ["C", "4e", 0.4059, 0.1008, 0.6679], ["H", "4e", 0.0738, 0.6555, 0.7838], ["H", "4e", 0.1187, 0.0631, 0.5067], ["H", "4e", 0.2357, 0.2124, 0.9488], ["H", "4e", 0.2388, 0.4995, 0.2694], ["H", "4e", 0.3018, 0.5231, 0.9754], ["H", "4e", 0.3804, 0.2043, 0.6981], ["H", "4e", 0.4117, 0.1978, 0.4122], ["H", "4e", 0.4067, 0.6083, 0.2423], ["H", "4e", 0.4451, 0.5992, 0.8233], ["H", "4e", 0.4887, 0.0142, 0.8821], ["N", "4e", 0.1418, 0.0542, 0.1845], ["S", "4e", 0.1527, 0.6891, 0.4898]], "relaxed_in": "r²SCAN+rVV10", "starting_structure": "a measured one from the Crystallography Open Database"}, "ground_state": {"method": "r²SCAN+rVV10", "program": "our DFT code", "energy_above_hull_meV_per_atom": 125, "magnetic_order": "none"}, "notes_on_the_results": {"notes": ["The remaining notes are on the crystal's structure and ground state.", "Its volume ends 9% smaller and its cell's a ends 6% shorter than in the measured structure from which it began. The calculation leaves out thermal and zero-point expansion."]}, "run_times": {"this_property": ["Our DFT code, r²SCAN+rVV10 single point with density of states (76 atoms, 36 k-points, 288-point k-mesh for the density of states): 3.3 min on 16 vCPUs (Intel Xeon)."]}}